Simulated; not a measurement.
{"formula": "Sc4NiBi2", "space_group": "I4/mcm", "property": "electric field gradients and quadrupole couplings", "method": {"name": "r²SCAN", "program": "our DFT code", "known_error": "In our tests on 74 crystals, 83 quadrupole couplings of various elements lay typically 10% from the measured ones, and within 25% four times in five, though small ones can be far off."}, "notes": ["The gradients are for atoms at rest. Vzz is the tensor's principal value of largest size. A coupling is the size of eQVzz/h, for the isotope's tabulated quadrupole moment Q (Stone, IAEA, INDC(NDS)-0833, 2021, and for Bi arXiv:2503.19488). The gradients are calculated with harder PAW data than usual, which can change the gradients at elements other than Bi by about a tenth.", "Spin–orbit coupling is left out, which can move the gradients at and beside Bi. In our tests it moved some heavy elements' by next to nothing, and Bi's in Bi₂Se₃ by over half.", "The gradient at Ni is less sure than the known error says. In our repeats of gradients over 0.3 × 10²¹ V/m² that passed our other checks, our DFT code's and VASP's sizes differed by over a quarter at 17 of 48 sites of Ni and 12 of 44 of Ir, against 4% of all others."], "caution": "Some of these results are doubtful; see the notes after them.", "values": {"sites": {"Sc": {"Vzz_1e21_V_per_m2": 1.04, "asymmetry": 0.06, "isotope": "45Sc", "quadrupole_coupling_size_MHz": 5.53, "highest_NQR_line_MHz": 1.18}, "Ni": {"Vzz_1e21_V_per_m2": 5.25, "asymmetry": 0.0, "isotope": "61Ni", "quadrupole_coupling_size_MHz": 20.6, "highest_NQR_line_MHz": 10.3}, "Bi": {"Vzz_1e21_V_per_m2": 21.2, "asymmetry": 0.06, "Vzz_axis": "along c", "isotope": "209Bi", "quadrupole_coupling_size_MHz": 217, "highest_NQR_line_MHz": 36.1}}}, "structure": {"cell": {"a": 11.048, "c": 5.412}, "sites": [["Sc", "16k", 0.0795, 0.1954, 0], ["Ni", "4a", 0, 0, 0.25], ["Bi", "8h", 0.1435, 0.6435, 0]], "relaxed_in": "r²SCAN", "starting_structure": "a calculated one, made by putting other elements into a structure from the Materials Project or the Crystallography Open Database and relaxing it with the learned potential PET-OMat"}, "ground_state": {"method": "r²SCAN", "program": "our DFT code", "energy_above_hull_meV_per_atom": 18, "magnetic_order": "none"}, "notes_on_the_results": {"notes": ["By Löwdin's projections, Bi's p orbital along the axis of Vzz holds 1.33 electrons, and the two across it 1.35 each on average. These counts move charge from anions to cations, so they compare only between sites with like neighbours, and to about 0.03 electron. In our tests an imbalance of under 0.2 electron followed the gradient poorly.", "At Sc and Ni, a coarser mesh of k-points may change the gradient by up to a quarter, or by 0.04 × 10²¹ V/m² where it is small.", "The remaining notes are on the crystal's structure and ground state.", "The ground state's bands, in r²SCAN, touch or overlap only slightly, and that functional can close a real gap."]}, "run_times": {"this_property": ["Our DFT code, r²SCAN single point with electric field gradients (14 atoms, 648 k-points, 800 eV cutoff): 38 s on 16 vCPUs (AMD EPYC).", "Our DFT code, r²SCAN single point with electric field gradients (14 atoms, 320 k-points, 800 eV cutoff): 1.8 min on 4 vCPUs (AMD EPYC).", "Our DFT code, r²SCAN single point (14 atoms, 320 k-points): 53 s on 4 vCPUs (AMD EPYC).", "Together these used 21 vCPU-minutes."]}}